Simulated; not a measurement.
{"formula": "C20H8NiS12", "space_group": "P-1", "property": "optical response and colour of a metal", "method": {"name": "r²SCAN+rVV10", "program": "dft", "known_error": "In our tests on 21 metals, its reflectance near 633 nm missed the measured one by 4 percentage points in the median, but by 19 to 28 in copper, TiN and AuAl₂, and in an earlier test by 38 in VN."}, "notes": ["The spectrum is that of independent particles, without local fields or spin–orbit coupling. The free electrons' damping isn't calculated, but taken as 0.1 eV. The transitions between bands are smeared by 0.1 eV, and their lifetimes, which would smooth peaks and dips, are left out.", "A reflectance is a flat surface's at normal incidence, and the colour is that of its mirror reflection in daylight. They and ε are means over polarisations. The film is free-standing and has that mean ε, and the sunlight is AM1.5G. The sphere is far smaller than the wavelength, and a value for a range is a mean over photon energy."], "caution": "The crystal's structure or ground state is in some doubt; see the notes after the results.", "values": {"unscreened_plasma_energy_of_free_electrons_eV": null, "polarisation_of_plasmon_and_onset": "none, as they are those of the mean ε", "lowest_plasmon_eV": null, "interband_onset_eV": null, "reflectance_percent": {"450 nm": 17, "550 nm": 17, "633 nm": 15, "650 nm": 14}, "permittivity_at_633_nm": {"ε1": 5.2, "ε2": 0.34}, "interband_ε2": {"0.5 eV": 6.7, "0.75 eV": 1.1, "1 eV": 0.82, "1.25 eV": 0.16, "1.5 eV": 0.37, "2 eV": 0.34, "3 eV": 2.8, "5 eV": 3.6}, "colour_CIELAB": {"L*": 48, "a*": -4, "b*": -2, "C*": 4}, "sunlight_absorbed_by_an_opaque_piece_percent": 83, "daylight_through_a_10_nm_film_percent": 86, "width_of_hyperbolic_range_eV": 0.48, "absorption_of_a_small_sphere_in_water_um2_per_um3": {"400 to 700 nm": 3.1, "700 to 1350 nm": 2.6}, "mean_interband_ε2_from_800_to_2500_nm": 1.1}, "structure": {"cell": {"a": 6.584, "b": 7.155, "c": 12.739, "alpha": 88.09, "beta": 94.53, "gamma": 72.43}, "sites": [["Ni", "1a", 0, 0, 0], ["C", "2i", 0.0184, 0.8643, 0.7775], ["C", "2i", 0.21, 0.9052, 0.7969], ["C", "2i", 0.2038, 0.7991, 0.6051], ["C", "2i", 0.1901, 0.5855, 0.2148], ["C", "2i", 0.2517, 0.754, 0.5051], ["C", "2i", 0.2439, 0.6467, 0.3128], ["C", "2i", 0.4175, 0.3418, 0.7437], ["C", "2i", 0.4716, 0.4033, 0.8412], ["C", "2i", 0.3335, 0.5604, 0.1383], ["C", "2i", 0.5595, 0.3179, 0.6663], ["H", "2i", 0.0382, 0.5579, 0.1977], ["H", "2i", 0.2681, 0.3095, 0.7279], ["H", "2i", 0.3617, 0.4196, 0.9016], ["H", "2i", 0.2908, 0.5128, 0.0622], ["S", "2i", -0.0341, 0.7888, 0.6528], ["S", "2i", 0.1539, 0.1117, 0.1273], ["S", "2i", 0.0769, 0.6864, 0.415], ["S", "2i", 0.2738, -0.0146, 0.9158], ["S", "2i", 0.3762, 0.8698, 0.6953], ["S", "2i", 0.5072, 0.2423, 0.541]], "relaxed_in": "r²SCAN+rVV10", "starting_structure": "a measured one from the Crystallography Open Database"}, "ground_state": {"method": "r²SCAN+rVV10", "program": "dft", "energy_above_hull_meV_per_atom": 231, "magnetic_order": "none"}, "notes_on_the_results": {"notes": ["In this method it is a semimetal, whose few free carriers depend on how the Fermi level is smeared. Their plasma energy comes out about 0.3 eV (0.5 at 16° from c, 0.1 at 31° from b and 0.0 at 51° from a), which is too rough to count as a value, and the plasmon gets none either.", "Up to 8 eV, the mean ε₂ of the transitions between bands has local peaks of 3.4 at 3.2 eV, 4.6 at 3.9 eV, 5.6 at 4.8 eV and 3.4 at 6.5 eV. It is already over 1 at 0.3 eV, the lowest energy that is looked at, so no onset is given. But it falls under 1 higher up. Counting only energies below 5 eV, it stays there longest from 0.97 eV, and that stretch ends at 2.37 eV.", "At 633 nm, by axis, ε is 3.1 + 0.12i at 31° from b, 5.9 + 0.49i at 18° from c and 6.5 + 0.42i at 17° from a. Depending on the polarisation, the reflectance runs from 8 to 19%, a contrast of 11 points.", "Between 0.5 and 5 eV, a small sphere of it in water absorbs with its most prominent peak at 0.96 eV, where its cross-section for each volume is 12 μm² per μm³ and ε is −2.3 + 2.3i for the polarisation that absorbs most. By 5 eV that cross-section has risen further, to 33. The sphere's plasmon needs ε₁ near −3.5 and a small ε₂.", "From 0.42 eV to 0.90 eV the crystal is hyperbolic: ε₁ is negative for one polarisation and positive for another, and in both larger in size than ε₂. The loss matters least at 0.68 eV, where ε is −11 + 3.1i at 17° from c and 4.6 + 0.24i at 16° from a. Its lower end is set by the negative ε₁, and just beyond it ε is −39 + 39i at 18° from c. Its upper end is set by the negative ε₁, and just beyond it ε is −2.8 + 2.8i at 17° from c.", "The remaining notes are on the crystal's structure and ground state.", "The crystal's relaxation moved far from the starting structure.", "The ground state's bands, in r²SCAN+rVV10, touch or overlap only slightly, and that functional can close a real gap."]}, "run_times": {"this_property": ["r²SCAN+rVV10 single point with independent-particle optics (41 atoms, 120 k-points, 269 bands, k·p interpolation between the k-points): 2.7 min on 16 vCPUs (Intel Xeon)."]}}